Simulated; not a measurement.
{"formula": "Y2SiO5", "space_group": "C2/c", "property": "the electronic and static permittivities, Born charges and optical vibrations at Γ", "method": {"name": "the dielectric response, starting from the crystal as relaxed in B3LYP", "program": "our DFT code", "run_in": "B3LYP", "as_run": ["Our DFT code calculated the response to a field and the vibrations at Γ by perturbation theory in B3LYP, for the relaxed crystal. The force constants come from a coarser k-mesh than usual, and are corrected by the change that r²SCAN shows between the two."], "by_quantity": ["birefringence: B3LYP, of the electrons alone, at long wavelengths; in size", "refractive index: B3LYP, of the electrons alone, at long wavelengths"], "in_general": "Perturbation theory gives the electronic permittivity and, except in most magnets, the Born charges. Where it can't take the ground state's functional, another stands in. Harmonic vibrations give the ions' part. Against measurements, r²SCAN's electronic permittivity was typically 5% off (HSE06's 2%), at worst 31% high or 66% low, and the top frequency 3%. Across 120 crystals, r²SCAN's static permittivity was typically 4% off below 20, and 21% above. Our DFT code gives the electrons' response and force constants. A repeat uses VASP. Our own scripts take slopes where runs give only forces or Berry phases, impose symmetry and sum rules, find the modes, and apply Gonze and Lee's formulas."}, "notes": ["Our DFT code calculated the response to a field and the vibrations at Γ by perturbation theory in B3LYP, for the relaxed crystal. The force constants come from a coarser k-mesh than usual, and are corrected by the change that r²SCAN shows between the two."], "values": {"electronic_permittivity": 3.12, "static_permittivity": 10.9, "refractive_index": 1.767, "birefringence": 0.02, "lowest_optical_vibration_at_Γ_in_cm⁻¹": 78, "highest_vibration_at_Γ_without_the_longitudinal_shift_in_cm⁻¹": 977, "highest_vibration_at_Γ_with_the_longitudinal_shift_in_cm⁻¹": 1027}, "structure": {"cell": {"a": 14.482, "b": 6.823, "c": 10.559, "beta": 122}, "sites": [["Y", "8f", 0.0386, 0.2446, 0.4716], ["Y", "8f", 0.1436, 0.1139, 0.8395], ["Si", "8f", 0.1817, 0.4099, 0.3048], ["O", "8f", 0.0156, 0.0919, 0.8942], ["O", "8f", 0.0911, 0.4854, 0.1369], ["O", "8f", 0.1229, 0.2195, 0.3293], ["O", "8f", 0.2037, 0.1484, 0.6784], ["O", "8f", 0.202, 0.4238, 0.9276]], "relaxed_in": "B3LYP", "starting_structure": "a measured one from the Crystallography Open Database"}, "notes_on_the_results": {"notes": ["Electronic permittivity ε∞, with the ions held: 3.10 along b, and from 3.10 to 3.17 in the plane of a and c, with a mean of 3.12. Well below the gap and above the vibrations, the mean gives a refractive index of 1.767, and the birefringence is 0.020.", "Born charges in e, as means over directions, with their range over an element's sites: Y +3.66 to +3.69, Si +3.27, O −2.34 to −2.04.", "Static permittivity, with the ions free and the cell held: 10.7 along b, and from 9.38 to 12.7 in the plane of a and c, with a mean of 10.9. Of the 7.82 that the ions add to the mean, 1.26 comes from the vibration at 191 cm⁻¹ (kinetic energy 69% O and 24% Y). The lowest vibration that adds 0.1 or more is at 110 cm⁻¹ (81% Y and 17% O), and adds 0.26. The polar vibrations' mean frequency, weighted by what each adds and taken over inverse squares, is 219 cm⁻¹. That leaves out those under 110 cm⁻¹, which together add only 0.06.", "Optical vibrations at Γ, without the longitudinal shift, run from 78 to 977 cm⁻¹, and number 93. The lowest one's kinetic energy is 63% Y and 33% O, and the highest one's 58% O and 41% Si. With the field that a long polar wave brings, the highest frequency in any direction is 1027 cm⁻¹."]}, "run_times": {"this_calculation": ["Our DFT code, B3LYP DFPT Γ-point phonons with their ground state (32 atoms, 12 k-points): 40 min on 32 vCPUs (Intel Xeon).", "Our DFT code, r²SCAN DFPT Γ-point phonons with their ground state, 2 runs (32 atoms): 8.8 min (12 k-points) and 26 min (30 k-points) on 16 vCPUs (Intel Xeon).", "Our DFT code, B3LYP single point (32 atoms, 12 k-points): 2.1 min on 16 vCPUs (Intel Xeon).", "Our DFT code, B3LYP DFPT permittivity and Born charges with their ground state (32 atoms, 12 k-points): 5.9 min on 32 vCPUs (AMD EPYC).", "Together these used 34 vCPU-hours."]}}